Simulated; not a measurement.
{"formula": "Er2Mg3Ru", "space_group": "P4/mmm", "property": "orbital make-up of the electronic states", "method": {"name": "r²SCAN, with Löwdin's projections of the states", "program": "our DFT code", "known_error": "In our tests on 61 crystals, our DFT code and VASP agreed within 0.05 eV on a centre and 1 point on a share nine times in ten, but another choice of orbitals often changes a share by 10 to 60% of itself, and typically moves a centre by 0.1 eV, or by 0.3 for an early metal's d and 0.7 for a metal's p."}, "notes": ["Our DFT code projects the states on free atoms' orbitals, made orthogonal by Löwdin's method, and our own script averages over energy, so counts and shares are approximate.", "A shell's centre is the mean energy of the middle 80% of its filled states, over all its element's atoms, and its marks are the means around their 10% and 90% points. Its count includes its share of the bonds, so a formally empty shell has one too.", "Energies are from the Fermi level, and states are counted down to −12 eV, or −17 for Er 5d. A shell may have gaps between its marks, so its centre is a mean and needn't be a level. Weight in a distant band can pull a mark far out, and the centre too.", "Densities of states are of both spins, and are converged to about 5%, except beside narrow peaks and in dips. Those at the Fermi level are averaged over about 0.1 eV, so beside a steep edge they take in its tail.", "The d shell of Er is wide enough to take in part of the neighbours' states, so its weight in the filled states and at the Fermi level can be too high.", "The remaining notes are on the crystal's structure and ground state.", "Er is calculated as trivalent, with its 4f electrons held in the core, so their moment and levels are left out. Its PAW file is pslibrary's, regenerated with an added f projector that was set by agreement with VASP."], "caution": "Some of these results are doubtful; see the notes after them.", "values": {"filled_shells": {"Er 5d": {"electrons_per_atom": 2.2, "centre_eV": -1.81, "lower_mark_eV": -3.2, "upper_mark_eV": -0.4}, "Ru 4d": {"electrons_per_atom": 7.4, "centre_eV": -1.94, "lower_mark_eV": -3.0, "upper_mark_eV": -1.0}}, "states_at_the_fermi_level_per_eV_per_atom": 0.41, "mean_states_per_eV_per_atom_in_ranges_from_the_fermi_level": {"−1.5 to 0 eV": 0.7, "−0.3 to 0 eV": 0.54, "0 to 0.3 eV": 0.35, "0 to 1.5 eV": 0.53}, "shares_at_the_fermi_level_percent": {"Er 5d": 35, "Ru 4d": 14, "the rest": 51}, "states_at_the_fermi_level_per_eV_per_atom_of_its_element": {"Er 5d": 0.43, "Ru 4d": 0.35}}, "structure": {"cell": {"a": 3.357, "c": 12.263}, "sites": [["Er", "2g", 0, 0, 0.3675], ["Mg", "1a", 0, 0, 0], ["Mg", "2h", 0.5, 0.5, 0.1627], ["Ru", "1d", 0.5, 0.5, 0.5]], "relaxed_in": "r²SCAN", "starting_structure": "a calculated one from the Materials Project"}, "ground_state": {"method": "r²SCAN", "program": "our DFT code", "energy_above_hull_meV_per_atom": 0, "magnetic_order_without_4f_moments": "none"}, "notes_on_the_results": {"notes": ["Within 1.5 eV of the Fermi level the density of states, per eV and atom and averaged over about 0.1 eV, is highest (1.14) at the lower end of that range. Within 1.5 eV of the Fermi level it is lowest (0.29) at +0.55 eV.", "The rest of the states lies in shells that aren't named, such as most elements' outer s, or in no orbital, as between the atoms. At the Fermi level it is so large that the named shells are a poor description. Most metals' empty p shells aren't projected on, so their neighbours' counts and shares take in part of that weight."]}, "run_times": {"this_property": ["Our DFT code, r²SCAN single point with density of states (6 atoms, 363 k-points, 2,400-point k-mesh for the density of states): 32 s on 4 vCPUs (AMD EPYC)."]}}